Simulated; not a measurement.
{"formula": "NbZn12", "space_group": "I4/mmm", "property": "relaxed structure and formation energy", "method": {"name": "r²SCAN", "program": "dft", "known_error": "On alloys and other crystals with few anions or none in our tests, it missed measured formation enthalpies by 0.05 eV per atom and volumes by 1.5% on average. Its competing phases and elements may have used any of our builds. Put on one zero, their energies agreed within 0.13 meV per atom in nine of ten, but about one magnetic run in fifty ended in another state."}, "notes": ["A learned potential took the relaxation's first steps, and DFT finished it. No distortion of lower symmetry was looked for, except any that an order of spins or orbitals brings, so the crystal may be unstable against one.", "The hull is built from a list of measured and predicted phases of these elements, in the same method. Most of those were relaxed by a learned potential and then loosely by DFT, which in a few left the potential's cell as it was.", "In our tests the cohesive energies of 22 transition metals missed by 0.4 eV per atom on average, and a compound carries its elements' errors in proportion.", "The states at the Fermi level are averaged over about 0.1 eV.", "A label such as Zn1 counts that element's sites, in the structure's order.", "The formation energy is relative to bcc Nb and hcp Zn.", "Our list of phases has no other structure of this formula, so none was compared."], "values": {"formation_energy_eV_per_atom": -0.026, "energy_above_hull_meV_per_atom": 43, "cohesive_energy_eV_per_atom": 1.88, "band_gap_eV": 0.0, "states_at_fermi_level_per_eV_per_atom": 0.23, "unenhanced_sommerfeld_coefficient_mJ_per_K2_per_mol_of_atoms": 0.54, "density_g_per_cm3": 7.89, "volume_Å3_per_atom": 14.21, "magnetic_order": "none", "dimensions_of_bonding": 3, "is_polar": false, "nearest_neighbours_Å": {"Zn–Zn": 2.5, "Nb–Zn": 2.96}, "neighbours": {"Nb": "20 Zn (4 at 2.96, 8 at 3.12 and 8 at 3.26 Å)", "Zn1": "10 Zn (4 at 2.50, 2 at 2.56 and 4 at 2.62 Å) and 2 Nb at 3.26 Å [icosahedron]", "Zn2": "13 Zn at 2.56 to 3.14 Å and 1 Nb at 2.96 Å", "Zn3": "10 Zn at 2.50 to 2.82 Å and 2 Nb at 3.12 Å"}, "lowest_mixture_of_other_formulas": [{"formula": "NbZn16", "space_group": "Cmcm", "share_of_atoms": 0.905, "formation_energy_eV_per_atom": -0.055, "structure_is_from": "the Materials Project"}, {"formula": "NbZn3", "space_group": "Pm-3m", "share_of_atoms": 0.095, "formation_energy_eV_per_atom": -0.203, "structure_is_from": "the Materials Project"}], "energy_above_that_mixture_meV_per_atom": 43}, "structure": {"cell": {"a": 8.491, "c": 5.125}, "sites": [["Nb", "2a", 0, 0, 0], ["Zn", "8f", 0.25, 0.25, 0.25], ["Zn", "8i", 0.3492, 0, 0], ["Zn", "8j", 0.2903, 0.5, 0]], "relaxed_in": "r²SCAN", "before_relaxation": {"source": "a guess, made by putting other elements into another crystal's structure, and relaxing or resizing it with learned potentials", "space_group": "I4/mmm", "cell": {"a": 8.46, "c": 5.138}, "sites": [["Nb", "2a", 0, 0, 0], ["Zn", "8f", 0.25, 0.25, 0.25], ["Zn", "8i", 0.3491, 0, 0], ["Zn", "8j", 0.29, 0.5, 0]]}}, "notes_on_the_results": {"notes": ["The relaxed crystal is itself among the listed phases, one built by analogy with a form of NbBe₁₂.", "No lower state came from starting with parallel or opposed spins. The first, coarse run had moments, which died in the relaxation."]}, "run_times": {"relaxation_and_ground_state": ["The learned potential PET-MAD, first guess at the structure, which DFT may not use (13 atoms): 15 s on 4 vCPUs (AMD EPYC).", "r²SCAN single point, 7 runs (13 atoms): from 14 s (180 k-points, light settings) to 31 s (500 k-points) on 4 vCPUs (Intel Xeon), summing to 2.7 min.", "r²SCAN single point, 3 runs (26 atoms, spin-polarised, light settings): from 7 s (90 k-points) to 51 s (128 k-points) on 16 vCPUs, summing to 70 s.", "r²SCAN relaxation, 2 runs (13 atoms, 256 k-points, spin-polarised, 4 steps): 8 to 22 s each on 16 vCPUs.", "r²SCAN single point with band energies (13 atoms, 256 k-points, bands at 139 k-points): 9 s on 16 vCPUs (AMD EPYC).", "Together these used 41 vCPU-minutes."]}}